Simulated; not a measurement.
{"formula": "Ti2IrB2", "space_group": "P4/mbm", "property": "optical response and colour of a metal", "method": {"name": "r²SCAN", "program": "dft", "known_error": "In our tests on 21 metals, its reflectance near 633 nm missed the measured one by 4 percentage points in the median, but by 19 to 28 in copper, TiN and AuAl₂, and in an earlier test by 38 in VN."}, "notes": ["The spectrum is that of independent particles, without local fields or spin–orbit coupling. The free electrons' damping isn't calculated, but taken as 0.1 eV. The transitions between bands are smeared by 0.1 eV, and their lifetimes, which would smooth peaks and dips, are left out.", "A reflectance is a flat surface's at normal incidence, and the colour is that of its mirror reflection in daylight. They and ε are means over polarisations. The film is free-standing and has that mean ε, and the sunlight is AM1.5G. The sphere is far smaller than the wavelength, and a value for a range is a mean over photon energy. The dip is the lowest clear local minimum from 390 to 750 nm, and its place is only rough.", "The lowest plasmon is taken as the first energy at which ε₁ rises through zero with an ε₂ under 2, or under 5 if that zero is sharp. The strongest peak of energy loss can lie far higher. Over 8 eV ε₁ often grazes zero, so the plasmon can be many eV wide, and another zero could have counted. Its energy hasn't been tested against measurement."], "values": {"unscreened_plasma_energy_of_free_electrons_eV": 4.29, "least_unscreened_plasma_energy_over_polarisations_eV": 3.03, "polarisation_of_plasmon_and_onset": "along c", "lowest_plasmon_eV": 14.07, "interband_onset_eV": null, "reflectance_percent": {"450 nm": 45, "550 nm": 51, "633 nm": 59, "650 nm": 59}, "permittivity_at_633_nm": {"ε1": 3.6, "ε2": 23}, "dip_in_reflectance": {"wavelength_nm": 490, "reflectance_percent": 44}, "interband_ε2": {"0.5 eV": 25, "0.75 eV": 26, "1 eV": 29, "1.25 eV": 31, "1.5 eV": 25, "2 eV": 21, "3 eV": 23, "5 eV": 11}, "colour_CIELAB": {"L*": 77, "a*": 6, "b*": 6, "C*": 9}, "sunlight_absorbed_by_an_opaque_piece_percent": 44, "daylight_through_a_10_nm_film_percent": 24, "width_of_hyperbolic_range_eV": 0.0, "absorption_of_a_small_sphere_in_water_um2_per_um3": {"400 to 700 nm": 13, "700 to 1350 nm": 3.4}, "mean_interband_ε2_from_800_to_2500_nm": 28}, "structure": {"cell": {"a": 5.721, "c": 3.382}, "sites": [["Ti", "4g", 0.1746, 0.6746, 0], ["Ir", "2b", 0, 0, 0.5], ["B", "4h", 0.3874, 0.8874, 0.5]], "relaxed_in": "r²SCAN", "starting_structure": "a calculated one from the Alexandria database"}, "ground_state": {"method": "r²SCAN", "program": "dft", "energy_above_hull_meV_per_atom": 28, "magnetic_order": "none"}, "notes_on_the_results": {"notes": ["The free electrons' plasma energy is 4.29 eV (3.0 across c and 6.1 along c). The plasmon is given for light polarised along c, where the crystal conducts best. That polarisation's ε₁ first rises through zero at 2.38 eV, but with an ε₂ of 6.9 that is too damped to count as a plasmon. The lowest zero that is sharp, or has little loss, is the plasmon at 14.07 eV.", "Up to 8 eV, the mean ε₂ of the transitions between bands has local peaks of 34 at 1.3 eV and 23 at 3.0 eV. For light polarised along c, the ε₂ of the transitions between bands is already over 1 at 0.3 eV, the lowest energy that is looked at, so no onset is given. A clear window, in which it stays under 1 just above the plasmon, is looked for only where the plasmon lies under 5 eV.", "At 633 nm, by axis, ε is 11 + 28i across c and −10 + 12i along c. Depending on the polarisation, it reflects 55% across c and 67% along c, a contrast of 12 points.", "Between 0.5 and 5 eV, a small sphere of it in water absorbs with its most prominent peak at 2.28 eV, where its cross-section for each volume is 18 μm² per μm³ and ε is −2.3 + 6.8i for the polarisation that absorbs most. By 5 eV that cross-section has risen further, to 46. The sphere's plasmon needs ε₁ near −3.5 and a small ε₂.", "From 0.51 eV to 2.37 eV, ε₁ is negative for one polarisation and positive for another, and that is the widest of several such stretches. But to count as hyperbolic it has to be larger in size than ε₂ in both, and no such range is 0.05 eV wide. Within that stretch it comes nearest at 1.60 eV, where ε is 18 + 25i across c and −18 + 18i along c."]}, "run_times": {"this_property": ["r²SCAN single point with independent-particle optics (10 atoms, 512 k-points, 117 bands, k·p interpolation between the k-points): 63 s on 4 vCPUs (AMD EPYC)."]}}